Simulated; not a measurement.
{"formula": "C4H12Si", "space_group": "Pnma", "property": "effective masses", "method": {"name": "r²SCAN+rVV10 without spin–orbit coupling or phonons, as the bare bands' conductivity masses, averaged over each edge's carriers at 300 K", "program": "The DFT code and BoltzTraP2 26.3.1"}, "notes": ["A carrier's mass is the harmonic mean over directions.", "The distance to the next band is the least at one k-point, among the states within 0.1 eV of the edge.", "The remaining notes are on the crystal's structure and ground state.", "In a crystal of molecules, the gap in r²SCAN+rVV10 was typically 35 to 45% narrower than by G₀W₀ in our tests."], "caution": "Some of these results are doubtful; see the notes after them.", "values": {"electron_mass_mₑ": 0.6, "electron_masses_by_direction_mₑ": {"along b": 0.54, "along c": 0.58, "along a": 0.69}, "electron_density_of_states_mass_mₑ": 0.59, "effective_density_of_conduction_states_at_300_K_per_cm3": 1.1e+19, "conduction_bottom_at": "Γ", "distance_to_the_next_conduction_band_eV": 0.5, "hole_mass_mₑ": 5.5, "hole_masses_by_direction_mₑ": {"along a": 2.9, "along c": 10, "along b": 11}, "hole_density_of_states_mass_mₑ": 5.5, "effective_density_of_valence_states_at_300_K_per_cm3": 3.2e+20, "valence_top_at": "Γ", "distance_to_the_next_valence_band_eV": 0.0}, "structure": {"cell": {"a": 12.685, "b": 7.963, "c": 6.149}, "sites": [["Si", "4c", 0.1542, 0.25, 0.1313], ["C", "4c", 0.1516, 0.25, 0.8265], ["C", "4c", 0.2952, 0.25, 0.2223], ["C", "8d", 0.0854, 0.059, 0.2382], ["H", "4c", 0.071, 0.25, 0.7633], ["H", "4c", 0.3015, 0.25, 0.3996], ["H", "8d", 0.003, 0.0576, 0.1869], ["H", "8d", 0.0864, 0.0578, 0.416], ["H", "8d", 0.1218, 0.5574, 0.1812], ["H", "8d", 0.163, 0.6398, 0.6611], ["H", "8d", 0.1918, 0.1392, 0.7621]], "relaxed_in": "r²SCAN+rVV10", "starting_structure": "a calculated one from the Materials Project"}, "ground_state": {"method": "r²SCAN+rVV10", "program": "dft", "energy_above_hull_meV_per_atom": 32, "magnetic_order": "none"}, "notes_on_the_results": {"on_the_method": {"known_error": "We have no test on crystals of molecules or on bands as narrow as its holes', whose masses depend strongly on the functional, and whose real carriers often hop as small polarons."}}, "run_times": {"this_property": ["r²SCAN+rVV10 single point with band energies, 6 runs (68 atoms, 18 k-points): from 10 s (bands at 26 k-points) to 40 s (bands at 320 k-points) on 16 vCPUs (AMD EPYC), summing to 2.3 min.", "BoltzTraP2, band interpolation and Boltzmann transport (68 atoms, 14 bands, 292 irreducible k-points): 12 s on 4 vCPUs (AMD EPYC).", "Together these used 38 vCPU-minutes."]}}